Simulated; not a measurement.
{"material": "amorphous Si₄₂C₃₄N₂₄ at 2.856 g/cm³", "family": "covalent amorphous films", "design": {"base": "Si", "second": "N", "second_percent": 24, "third": "C", "third_percent": 34, "fourth": null, "fourth_percent": 0, "packing": 101}, "nominal_atomic_percent": {"C": 34.0, "N": 24.0, "Si": 42.0}, "method": "One cell of this glass, which learned potentials quenched from the melt and DFT then relaxed. One cell's values scatter about the glass's. Springs hindered gas molecules from forming while it was hot, and where there is Si they also hinder any O from bonding to C or H. The density is an input. So fast a quench leaves far more dangling bonds than a real film has, and the composition may really crystallise or unmix. VASP then calculated the cells in r²SCAN+rVV10 at one k-point, without spin. A cell counts as relaxed if no force is over 0.15 eV/Å. A learned potential proposes how the ions follow a strain or a field, and directions in which it slides are pinned. That can leave one cell's modulus a fifth too high. The moduli are Voigt's averages, an upper bound. Neighbours are counted within 0.4 Å of the sum of their covalent radii but not across four-membered rings, and their means are over the atoms other than hydrogen. The mean bond length averages each kind of bond's median, and leaves out bonds to hydrogen. The formation energy is from the elements' crystals and molecules, whose runs had their own cutoff and k-meshes, with no correction. The electrons' responses are plain r²SCAN's. The spectrum is of independent electrons on a finer mesh, with the empty bands raised by HSE06's shift. The index is at 633 nm, from ε∞ in a finite field, with that spectrum's dispersion. A defect's absorption can pull a cell's index below √ε∞.", "check_against_measurements": {"summary": "Against measurements on deposited films, at their measured densities, this method's mean error, and its root-mean-square error in a change, were: Young's modulus 15% high and 31% (9 cases, and 4 with no value); index 31% high and 76% (10 cases, and 7 with no value); dielectric constant κ 4% low and 23% (13 cases, and 1 with no value). Over amorphous materials of all sorts, they were 1% high and 2% for 50 bond lengths, and 1% high and 13% for 53 coordination numbers. The index did no better than predicting no change. No formation energy or thermal conductivity was compared.", "properties": {"Young's modulus": {"bar": "missed, with an error in a change of 31%, against a bar of 22% and 143% for predicting no change", "least_change_taken_as_resolved": "37%"}, "dielectric constant κ": {"bar": "missed, with an error in a change of 23%, against a bar of 15% and 40% for predicting no change", "least_change_taken_as_resolved": "27%"}, "mean bond length": {"bar": "missed, with an error in a change of 2.7% among films, against a bar of 2% and 22% for predicting no change", "least_change_taken_as_resolved": "4%"}, "mean coordination number": {"bar": "missed, with an error in a change of 13% (15% among films), against a bar of 10% and 69% for predicting no change", "least_change_taken_as_resolved": "17%"}}, "failed": {"refractive index": "an error in a change of 76%, against a bar of 3.5% and 18% for predicting no change"}}, "atoms_in_the_cell": {"C": 34, "N": 24, "Si": 42}, "density_g_per_cm3": 2.856, "youngs_modulus_gpa": 258.554, "mean_coordination": 3.58, "mean_bond_length_angstrom": 1.792, "formation_energy_ev_per_atom": -0.222, "pressure_gpa": 0.14, "bulk_modulus_gpa": 168.489, "shear_modulus_gpa": 103.9, "hse06_gap_between_levels_at_gamma_ev": 0.296, "failures": ["It gave no response to a field. Its gap in r²SCAN is under 0.25 eV, which is too narrow for a finite field."], "structure_from_the_learned_potential": {"cubic_cell_side_angstrom": 10.381, "positions_angstrom": {"C": [[7.746, 7.009, 9.071], [6.982, 1.736, 0.875], [9.052, 2.347, 5.604], [4.761, 6.321, 0.769], [9.558, 6.242, 6.602], [8.273, 5.599, 6.932], [9.272, 7.404, 9.435], [10.074, 2.218, 9.936], [6.066, 6.316, 1.096], [6.745, 6.807, 2.255], [3.461, 0.925, 5.804], [5.762, 8.534, 7.303], [3.198, 0.513, 7.096], [2.138, 6.808, 0.384], [0.318, 9.107, 7.1], [10.202, 2.635, 4.511], [1.3, 2.378, 4.974], [2.709, 0.995, 0.489], [1.476, 4.712, 2.994], [2.213, 5.148, 5.726], [4.009, 6.105, 8.217], [9.68, 1.521, 6.847], [3.249, 7.186, 3.361], [3.528, 0.51, 2.97], [3.068, 3.882, 10.25], [3.365, 0.605, 1.597], [5.706, 9.649, 9.992], [5.086, 6.252, 5.599], [7.388, 6.254, 7.767], [6.114, 5.441, 5.049], [5.147, 3.672, 6.671], [5.985, 1.556, 4.521], [6.224, 4.111, 5.598], [2.227, 1.148, 7.97]], "N": [[7.969, 7.941, 4.43], [9.321, 3.182, 2.118], [0.402, 9.87, 9.926], [0.34, 3.685, 7.538], [2.796, 8.761, 8.658], [8.937, 5.441, 3.868], [7.8, 10.16, 5.953], [6.148, 9.747, 2.416], [7.685, 3.03, 7.92], [0.349, 4.976, 0.432], [8.253, 9.782, 8.678], [5.355, 9.034, 4.718], [8.157, 4.407, 0.337], [1.191, 9.92, 4.347], [6.714, 4.042, 2.775], [4.017, 3.284, 4.194], [5.011, 1.997, 9.019], [8.337, 0.819, 3.286], [0.609, 7.349, 4.587], [8.397, 9.296, 1.287], [5.892, 4.545, 9.414], [3.024, 8.334, 5.957], [0.469, 0.755, 2.073], [1.135, 6.433, 8.306]], "Si": [[7.542, 3.3, 1.498], [10.168, 7.502, 7.787], [7.937, 3.798, 6.358], [4.323, 5.111, 9.801], [9.7, 3.684, 0.435], [3.318, 2.189, 9.609], [6.798, 8.804, 5.627], [5.713, 3.258, 3.872], [0.782, 5.213, 6.964], [2.381, 3.79, 4.393], [7.073, 5.547, 10.137], [4.747, 9.459, 1.099], [5.595, 6.722, 7.396], [3.852, 5.17, 6.597], [9.348, 6.856, 4.816], [9.399, 2.61, 8.319], [1.024, 2.195, 6.858], [9.063, 10.205, 7.147], [1.984, 4.869, 0.988], [0.411, 6.479, 10.101], [5.946, 1.014, 10.05], [7.75, 1.131, 4.882], [0.757, 0.996, 0.372], [4.196, 7.728, 4.761], [9.765, 1.679, 2.969], [10.055, 4.205, 3.395], [7.517, 0.331, 1.822], [6.774, 8.816, 8.834], [1.889, 6.257, 4.064], [3.466, 7.394, 1.591], [7.435, 8.333, 2.642], [2.288, 0.863, 4.388], [5.166, 0.058, 3.759], [5.998, 3.272, 8.32], [4.585, 2.257, 5.589], [1.418, 9.84, 8.523], [1.337, 8.673, 5.513], [9.187, 9.17, 10.079], [0.812, 9.457, 2.667], [7.197, 5.604, 3.469], [2.658, 7.086, 8.968], [3.847, 9.131, 7.309]]}}, "structure_relaxed_by_dft": {"cubic_cell_side_angstrom": 10.381, "positions_angstrom": {"C": [[7.742, 7.024, 9.056], [6.995, 1.734, 0.861], [9.035, 2.354, 5.593], [4.809, 6.438, 0.742], [9.564, 6.195, 6.589], [8.274, 5.562, 6.934], [9.268, 7.385, 9.444], [10.048, 2.171, 9.923], [6.107, 6.378, 1.085], [6.769, 6.84, 2.253], [3.498, 0.932, 5.746], [5.749, 8.504, 7.294], [3.167, 0.421, 7.026], [2.139, 6.808, 0.411], [0.262, 9.056, 7.101], [10.179, 2.658, 4.5], [1.284, 2.396, 4.936], [2.675, 1.064, 0.513], [1.45, 4.759, 3.0], [2.211, 5.171, 5.708], [4.001, 6.07, 8.216], [9.653, 1.488, 6.802], [3.226, 7.206, 3.343], [3.507, 0.547, 2.93], [3.211, 4.014, 0.148], [3.492, 0.476, 1.541], [5.688, 9.66, 9.971], [5.066, 6.265, 5.565], [7.395, 6.248, 7.753], [6.094, 5.453, 5.037], [5.157, 3.695, 6.676], [5.982, 1.578, 4.497], [6.22, 4.123, 5.583], [2.088, 0.918, 7.739]], "N": [[7.919, 7.923, 4.462], [9.32, 3.178, 2.098], [0.414, 9.834, 9.952], [0.37, 3.635, 7.525], [2.785, 8.713, 8.661], [8.922, 5.458, 3.864], [7.757, 10.159, 5.955], [6.163, 9.768, 2.448], [7.679, 3.007, 7.914], [0.398, 4.924, 0.401], [8.247, 9.777, 8.681], [5.312, 9.04, 4.722], [8.195, 4.429, 0.321], [1.231, 9.936, 4.36], [6.69, 4.061, 2.743], [4.005, 3.301, 4.172], [5.006, 2.069, 9.096], [8.348, 0.813, 3.282], [0.579, 7.366, 4.594], [8.37, 9.285, 1.283], [5.918, 4.555, 9.453], [2.982, 8.279, 5.961], [0.491, 0.75, 2.081], [1.133, 6.386, 8.323]], "Si": [[7.542, 3.319, 1.47], [10.147, 7.453, 7.789], [7.926, 3.785, 6.338], [4.384, 5.201, 9.829], [9.715, 3.658, 0.418], [3.546, 2.388, 10.026], [6.752, 8.802, 5.627], [5.699, 3.263, 3.84], [0.788, 5.176, 6.956], [2.369, 3.813, 4.394], [7.109, 5.576, 10.13], [4.781, 9.452, 1.09], [5.594, 6.687, 7.394], [3.846, 5.163, 6.588], [9.325, 6.86, 4.836], [9.401, 2.563, 8.288], [1.003, 2.13, 6.781], [9.045, 10.173, 7.137], [1.972, 4.966, 1.11], [0.406, 6.436, 10.075], [5.995, 1.008, 10.01], [7.734, 1.132, 4.873], [0.777, 0.982, 0.363], [4.16, 7.744, 4.758], [9.775, 1.676, 2.968], [10.037, 4.216, 3.399], [7.519, 0.342, 1.825], [6.767, 8.805, 8.841], [1.859, 6.284, 4.067], [3.482, 7.454, 1.587], [7.435, 8.383, 2.639], [2.303, 0.912, 4.351], [5.117, 0.073, 3.77], [6.012, 3.306, 8.33], [4.588, 2.278, 5.599], [1.385, 9.756, 8.514], [1.309, 8.685, 5.533], [9.193, 9.15, 10.088], [0.846, 9.462, 2.697], [7.203, 5.613, 3.461], [2.656, 7.047, 8.974], [3.834, 9.07, 7.302]]}}, "run_times": ["melt and quenches on learned NEPs in LAMMPS, and an anneal on PET-MAD-S 1.6, 6 runs (100 atoms): 5,382 to 5,522 s each on 4 vCPUs (AMD EPYC).", "r²SCAN+rVV10 relaxation in VASP, 6 runs (100 atoms): 469 to 892 s each on 16 vCPUs (AMD EPYC).", "r²SCAN response to a field in VASP, with no result: 109 s on 16 vCPUs (Intel Xeon).", "r²SCAN+rVV10 elastic constants in VASP, 6 runs (100 atoms): 547 to 1,060 s each on 16 vCPUs (AMD EPYC, Intel Xeon).", "HSE06 levels in VASP, 4 runs (100 atoms): 62 to 1,413 s each on 16 vCPUs (AMD EPYC, Intel Xeon).", "r²SCAN optical spectrum in VASP, 4 runs (100 atoms): 257 to 621 s each on 16 vCPUs (AMD EPYC, Intel Xeon).", "r²SCAN response to a field in VASP, 3 runs (100 atoms): 538 to 3,689 s each on 16 vCPUs (AMD EPYC, Intel Xeon).", "r²SCAN+rVV10 force constants in VASP, 3 runs (100 atoms): 676 to 877 s each on 16 vCPUs (AMD EPYC)."]}